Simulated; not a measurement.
{"formula": "YAuZn", "space_group": "P-62m", "property": "Mössbauer parameters", "of": {"nucleus": "197Au"}, "method": {"name": "r²SCAN", "program": "dft", "known_error": "Those of linear gold(I) were 11 to 38% too small, and those of square-planar gold(III) up to 1.9 mm/s off, most of all where the measured one is near zero."}, "notes": ["Spin–orbit coupling is left out, which can move the gradients at and beside Au. In our tests it moved some heavy elements' by next to nothing, and Bi's in Bi₂Se₃ by over half.", "The line was fitted to shifts from −1.47 to +2.45 mm/s, so one outside that range may be further off."], "caution": "The crystal's structure or ground state is in some doubt; see the notes after the results.", "structure": {"cell": {"a": 7.413, "c": 3.886}, "sites": [["Y", "3f", 0.4048, 0, 0], ["Au", "1a", 0, 0, 0], ["Au", "2d", "1/3", "2/3", 0.5], ["Zn", "3g", 0.747, 0, 0.5]], "relaxed_in": "r²SCAN", "starting_structure": "a calculated one from the Open Quantum Materials Database"}, "values": {"sites": {"Au1": {"isomer_shift_mm_per_s": null, "quadrupole_splitting_mm_per_s": 0.55, "Vzz_1e21_V_per_m2": 5.18, "asymmetry": 0, "Vzz_axis": "along c"}, "Au2": {"isomer_shift_mm_per_s": null, "quadrupole_splitting_mm_per_s": 2.23, "Vzz_1e21_V_per_m2": 21.0, "asymmetry": 0, "Vzz_axis": "along c"}}}, "ground_state": {"method": "r²SCAN", "program": "dft", "energy_above_hull_meV_per_atom": 8, "magnetic_order": "none"}, "notes_on_the_results": {"notes": ["The parameters are for atoms at rest. Velocities are for the γ ray of 77.3 keV. The splitting has the sign of eQVzz, for the ground level's tabulated quadrupole moment Q of +547 mb (Stone, IAEA, INDC(NDS)-0833, 2021). A site's number counts its element's sites in the structure's order.", "At Au1 the isomer shift comes out as +5.29 mm/s.", "At Au2 the isomer shift comes out as +6.62 mm/s.", "By Löwdin's projections in the DFT code, Au1's d orbitals hold 9.67 electrons, and dxy + dx²−y² − (dxz + dyz)/2 − dz² is −0.03, with z along the axis of Vzz; Au2's d orbitals hold 9.59 electrons, and dxy + dx²−y² − (dxz + dyz)/2 − dz² is +0.02, with z along the axis of Vzz. These counts move charge from anions to cations, so they compare only between sites with like neighbours, and to about 0.03 electron. A positive imbalance makes Vzz more positive, but uneven p orbitals, which aren't counted, often outweigh it.", "The isomer shift is against a source in Pt, from the density at the nucleus by a straight line that is fitted to the measured shifts of 12 sites. It misses those by nearly a fifth of their range, so the shift isn't given as a value.", "The remaining notes are on the crystal's structure and ground state.", "The crystal lies 8 meV per atom above another structure of this formula, one built by analogy with a form of CeAuZn, in space group Pnma."]}, "run_times": {"this_property": ["r²SCAN single point with electric field gradients (9 atoms, 2,541 k-points): 63 s on 4 vCPUs (Intel Xeon).", "r²SCAN single point with electric field gradients on a coarser k-mesh as a check (9 atoms, 1,296 k-points): 96 s on 4 vCPUs (Intel Xeon).", "r²SCAN single point (9 atoms, 637 k-points): 23 s on 4 vCPUs (AMD EPYC).", "Together these used 12 vCPU-minutes."]}}